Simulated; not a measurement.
{"material": "amorphous SiO₂/largely crystalline HfO₂ with an oxide layer of 50% Ba and 50% Po", "family": "dipole layers between amorphous silica and largely crystalline hafnia", "design": {"dopant": "Ba", "codopant": "Po", "share": 50}, "added_cations_1e14_per_cm2": {"Ba": 3.63, "Po": 3.63}, "method": "Learned potentials made this structure. NEP89 quenched the two films, and PET-MAD relaxed them, and then, with every mass set to 25 u, melted the middle of the stack at 5000 K, held it at 3200 K for 4.5 ps, cooled it to 1400 K in 9 ps and then to 100 K, and relaxed it. r²SCAN at 500 eV (PAW, Γ point, dipole correction) then relaxed it for up to 12 steps, towards 0.12 eV/Å. Atoms tagged 0 stayed where the potentials put them, and those tagged 2 moved as one body. The undoped stacks' and crystalline oxides' values were calculated beforehand in the DFT code, with the same PAW files. A threshold shift is the vacuum step of a blank, which is the same stack with a layer of HfO₂, less this stack's.", "check_against_measurements": "This method missed its check: for six elements, differences between mean shifts were 0.32 V off, where 0.25 was allowed and predicting no change gives 0.44. That supports a large change's direction, and not its size. The other quantities are unchecked. No measured shift was compared for Ba. No measured shift was compared for Po.", "limits": "There is no silicon channel, gate metal or fixed charge, and the layer was put at the interface by hand. The potentials have no explicit long-range electrostatics. PET-MAD's energies favour large dipoles more than r²SCAN's do, so it probably exaggerates differences between layers. The slab's free faces can set its gap. The melt's height is fixed by an assumed volume for each oxide, which the added thickness mostly repeats.", "note": "This is one small glass. Its step scatters from glass to glass by 0.6 to 1.2 V, depending on the layer, so only the mean of many is a prediction. A state's shares are as the DFT code divides it among the atoms, and another division would give other shares.", "zero_of_the_shifts": "The blank only adds HfO₂ to HfO₂, which should shift nothing, yet its vacuum step lies 0.26 ± 0.05 V from that of the stack with no layer, for an unknown cause. So the zero of these shifts is unsure by about that much, and those from the blank were mostly more negative than the measured ones.", "threshold_shift_of_all_cells_V": {"mean": -1.152, "standard_error": 0.073, "cells": 127, "mean_from_the_stack_with_no_layer": -0.888}, "r2SCAN": {"vacuum_step_hafnia_less_silica_eV": -1.234, "slab_gap_eV": 3.508, "highest_filled_state_shares": {"O": 0.95, "Si": 0.03, "Hf": 0.0, "Po": 0.01, "Ba": 0.01}, "lowest_empty_state_shares": {"O": 0.46, "Si": 0.0, "Hf": 0.06, "Po": 0.44, "Ba": 0.03}, "threshold_shift_V": -0.291, "largest_force_left_eV_per_angstrom": 0.357, "dopants": {"Ba": {"effective_coordination_number": 5.63, "oxygen_bond_angstrom": 2.718, "share_of_its_oxygens_on_Si": 0.67, "share_of_its_oxygens_on_Hf": 0.29}, "Po": {"effective_coordination_number": 3.29, "oxygen_bond_angstrom": 2.051, "share_of_its_oxygens_on_Si": 0.43, "share_of_its_oxygens_on_Hf": 0.5}}, "Si_O_Si_bridges": 42, "oxygens_on_one_Si": 13, "O_O_bonds": 0}, "structure_from_the_learned_potentials": {"cell_angstrom": [10.5, 10.5, 30.0], "elements": "O Si Si O O O Si O O O O Si O Si Si O Si Si O O O Si Si O O O O O O O O O Si O O O Si Si O O O Si O O O O Si O Si O Si O O O O Si O O Si Si O O Si Si O O Si O Si O O O Hf O O Hf O O Hf O O O Hf Hf Hf O O Hf O O Hf O O Hf O O O Hf O O O O O O Hf Hf O O O O O O O O O O O Hf Hf O O O O O O Hf Hf O O Hf O O Hf Hf Hf O O O O Hf O Hf Hf Hf Po Po Ba Po O Ba Ba O O O O O O O O O Po O O Ba", "tags": "11011110011110101111101110110111100101000000001100000110011111001001000012212211222112212211122211111112211121121222122111212212221122222111122111111111111111111111", "positions_angstrom": [[1.624, 2.587, 9.637], [1.808, 8.19, 9.524], [0.545, 3.571, 8.941], [3.261, 1.08, 11.219], [10.394, 4.45, 10.121], [10.108, 6.164, 12.085], [7.186, 2.505, 10.573], [4.433, 6.752, 5.354], [5.133, 9.379, 5.85], [9.508, 10.059, 10.952], [4.885, 5.539, 9.609], [9.341, 5.386, 10.91], [8.709, 0.389, 13.318], [8.955, 9.348, 6.991], [6.662, 8.42, 18.786], [5.259, 4.156, 5.41], [0.52, 7.478, 12.25], [8.816, 9.546, 12.372], [1.694, 7.019, 13.224], [5.914, 1.623, 10.093], [8.445, 4.46, 11.856], [8.358, 6.497, 8.244], [3.58, 9.988, 11.171], [6.961, 2.633, 12.153], [1.034, 2.091, 12.174], [4.256, 7.725, 7.791], [8.74, 6.437, 9.824], [8.466, 0.998, 15.824], [6.817, 6.023, 8.168], [3.514, 9.283, 12.574], [2.534, 9.079, 19.695], [6.053, 7.728, 14.83], [5.909, 0.112, 9.532], [9.848, 2.943, 7.967], [9.446, 10.3, 8.205], [0.01, 9.322, 19.736], [4.066, 5.213, 5.788], [2.222, 2.362, 11.157], [5.896, 3.523, 7.82], [5.955, 1.586, 5.895], [10.474, 4.151, 5.677], [6.244, 3.152, 6.274], [1.408, 8.662, 8.028], [2.59, 8.597, 5.787], [10.284, 9.016, 6.065], [8.441, 7.936, 7.564], [7.492, 4.057, 13.173], [8.504, 1.743, 9.989], [6.064, 0.06, 6.508], [7.864, 3.404, 6.088], [1.165, 8.214, 6.494], [2.559, 4.74, 5.34], [1.379, 4.453, 7.844], [7.351, 9.924, 9.531], [3.212, 3.552, 11.726], [1.242, 4.994, 6.292], [0.971, 6.608, 6.323], [2.597, 6.751, 9.458], [7.918, 1.42, 14.351], [8.785, 0.162, 9.653], [5.044, 9.689, 10.513], [7.066, 4.001, 9.937], [9.262, 3.897, 6.752], [3.867, 6.323, 8.581], [2.612, 9.469, 10.0], [5.434, 0.229, 8.008], [4.122, 8.143, 6.193], [0.744, 7.918, 10.697], [6.134, 4.733, 8.882], [9.126, 5.378, 7.394], [7.634, 10.082, 6.351], [3.843, 5.244, 7.387], [1.497, 0.381, 19.404], [5.683, 7.779, 22.843], [5.682, 0.002, 22.65], [4.634, 5.273, 17.383], [9.182, 7.778, 22.842], [7.434, 5.292, 24.604], [0.239, 4.684, 17.937], [7.628, 1.428, 20.967], [9.185, 0.002, 22.65], [0.432, 2.852, 24.654], [9.182, 3.999, 24.231], [9.942, 1.71, 16.966], [8.988, 10.435, 20.489], [3.932, 5.293, 24.604], [9.18, 2.528, 22.842], [2.532, 2.067, 16.266], [3.932, 8.101, 24.656], [7.432, 2.851, 24.66], [9.174, 5.538, 20.54], [1.953, 5.819, 18.756], [1.132, 3.009, 17.614], [9.184, 9.248, 24.233], [0.433, 8.1, 24.656], [0.433, 0.043, 24.607], [7.861, 5.507, 13.978], [2.117, 4.975, 20.594], [3.916, 0.901, 20.688], [5.08, 4.444, 19.166], [7.574, 4.308, 20.2], [7.511, 6.635, 21.094], [5.859, 6.99, 19.035], [0.431, 5.293, 24.604], [2.183, 3.998, 24.231], [7.731, 2.534, 19.235], [3.882, 3.456, 17.201], [7.647, 9.019, 19.92], [7.432, 0.041, 24.607], [6.341, 5.328, 16.519], [3.235, 3.209, 14.621], [9.184, 5.252, 22.647], [0.684, 1.998, 15.337], [2.183, 0.001, 22.65], [5.683, 5.253, 22.648], [5.683, 2.528, 22.844], [5.802, 4.339, 13.42], [5.683, 3.999, 24.231], [7.432, 6.664, 23.131], [3.058, 1.164, 18.185], [1.036, 8.112, 17.295], [3.53, 6.602, 16.412], [2.183, 2.527, 22.842], [0.701, 5.548, 16.057], [3.933, 2.852, 24.657], [3.932, 1.412, 23.132], [4.244, 2.455, 19.057], [7.433, 8.1, 24.658], [2.182, 5.252, 22.648], [2.183, 9.248, 24.232], [0.335, 1.121, 20.876], [3.885, 6.267, 21.006], [0.432, 6.663, 23.13], [5.683, 9.249, 24.233], [0.431, 1.412, 23.131], [2.182, 7.779, 22.84], [3.932, 0.042, 24.608], [3.013, 3.315, 20.366], [8.938, 1.007, 18.753], [5.82, 5.641, 20.544], [0.522, 6.604, 21.029], [7.432, 1.413, 23.133], [3.932, 6.664, 23.13], [0.867, 7.646, 19.192], [1.776, 7.236, 15.648], [7.529, 6.733, 15.64], [5.508, 10.114, 16.082], [4.61, 2.664, 13.207], [3.188, 0.453, 15.447], [0.601, 4.077, 13.65], [1.375, 0.072, 13.678], [0.19, 4.232, 20.029], [9.706, 6.417, 18.772], [9.038, 3.483, 17.766], [6.303, 1.327, 14.372], [7.531, 8.669, 12.277], [5.342, 9.498, 18.851], [7.214, 8.392, 17.295], [8.383, 3.001, 14.123], [10.128, 8.667, 12.976], [4.353, 9.429, 20.65], [6.075, 1.92, 18.507], [0.714, 0.377, 17.623], [5.467, 7.373, 12.381]]}, "structure_after_r2SCAN": {"cell_angstrom": [10.5, 10.5, 30.0], "elements": "O Si Si O O O Si O O O O Si O Si Si O Si Si O O O Si Si O O O O O O O O O Si O O O Si Si O O O Si O O O O Si O Si O Si O O O O Si O O Si Si O O Si Si O O Si O Si O O O Hf O O Hf O O Hf O O O Hf Hf Hf O O Hf O O Hf O O Hf O O O Hf O O O O O O Hf Hf O O O O O O O O O O O Hf Hf O O O O O O Hf Hf O O Hf O O Hf Hf Hf O O O O Hf O Hf Hf Hf Po Po Ba Po O Ba Ba O O O O O O O O O Po O O Ba", "tags": "11011110011110101111101110110111100101000000001100000110011111001001000012212211222112212211122211111112211121121222122111212212221122222111122111111111111111111111", "positions_angstrom": [[1.6, 2.626, 9.74], [1.908, 8.242, 9.511], [0.545, 3.571, 8.941], [3.114, 1.029, 11.321], [10.437, 4.545, 10.073], [10.218, 6.337, 11.999], [7.223, 2.557, 10.58], [4.433, 6.752, 5.354], [5.133, 9.379, 5.85], [9.551, 10.097, 10.916], [4.888, 5.545, 9.61], [9.436, 5.505, 10.878], [8.812, 0.554, 13.257], [8.955, 9.348, 6.991], [7.181, 8.498, 18.799], [5.259, 4.156, 5.41], [0.626, 7.63, 12.34], [8.932, 9.674, 12.385], [1.615, 7.085, 13.48], [5.938, 1.704, 10.08], [8.54, 4.571, 11.807], [8.358, 6.497, 8.244], [3.572, 9.994, 11.169], [7.054, 2.716, 12.161], [1.112, 2.294, 12.358], [4.256, 7.725, 7.791], [8.776, 6.532, 9.809], [8.823, 1.152, 15.747], [6.817, 6.023, 8.168], [3.374, 9.186, 12.513], [2.988, 9.321, 19.551], [6.133, 7.867, 14.837], [5.908, 0.181, 9.549], [9.848, 2.943, 7.967], [9.446, 10.3, 8.205], [0.475, 9.389, 19.444], [4.066, 5.213, 5.788], [2.249, 2.429, 11.256], [5.896, 3.523, 7.82], [5.955, 1.586, 5.895], [10.474, 4.151, 5.677], [6.244, 3.152, 6.274], [1.408, 8.662, 8.028], [2.59, 8.597, 5.787], [10.284, 9.016, 6.065], [8.441, 7.936, 7.564], [7.616, 4.204, 13.141], [8.526, 1.776, 9.981], [6.064, 0.06, 6.508], [7.864, 3.404, 6.088], [1.165, 8.214, 6.494], [2.559, 4.74, 5.34], [1.379, 4.453, 7.844], [7.347, 9.976, 9.544], [3.384, 3.525, 11.74], [1.242, 4.994, 6.292], [0.971, 6.608, 6.323], [2.581, 6.744, 9.44], [8.081, 1.565, 14.344], [8.791, 0.194, 9.641], [5.138, 9.851, 10.697], [7.1, 4.044, 9.93], [9.262, 3.897, 6.752], [3.867, 6.323, 8.581], [2.9, 9.46, 9.796], [5.434, 0.229, 8.008], [4.122, 8.143, 6.193], [0.999, 8.143, 10.836], [6.134, 4.733, 8.882], [9.126, 5.378, 7.394], [7.634, 10.082, 6.351], [3.843, 5.244, 7.387], [1.856, 0.584, 19.014], [6.367, 7.88, 22.892], [6.366, 0.103, 22.699], [5.422, 5.408, 17.569], [9.867, 7.879, 22.891], [8.119, 5.393, 24.653], [0.835, 4.566, 18.128], [8.284, 1.492, 21.006], [9.869, 0.103, 22.699], [1.116, 2.953, 24.703], [9.867, 4.1, 24.28], [10.303, 1.752, 16.912], [9.633, 10.489, 20.518], [4.616, 5.394, 24.654], [9.865, 2.629, 22.891], [2.952, 2.522, 16.26], [4.616, 8.202, 24.706], [8.116, 2.952, 24.709], [9.832, 5.655, 20.619], [2.513, 5.909, 18.807], [1.614, 2.733, 18.054], [9.868, 9.35, 24.282], [1.118, 8.202, 24.705], [1.118, 0.144, 24.656], [8.06, 5.659, 13.914], [2.79, 5.162, 20.647], [4.607, 1.082, 20.716], [5.933, 4.365, 19.25], [8.302, 4.355, 20.332], [8.17, 6.731, 21.142], [6.542, 6.958, 19.038], [1.116, 5.394, 24.654], [2.868, 4.1, 24.28], [8.269, 2.604, 19.303], [4.422, 3.664, 17.296], [8.224, 9.11, 19.872], [8.117, 0.142, 24.656], [7.0, 5.53, 16.49], [3.528, 3.792, 14.674], [9.869, 5.353, 22.696], [1.039, 2.475, 15.474], [2.868, 0.102, 22.699], [6.368, 5.354, 22.698], [6.368, 2.629, 22.893], [5.948, 4.498, 13.374], [6.368, 4.1, 24.28], [8.116, 6.765, 23.18], [3.646, 1.212, 18.041], [1.624, 7.995, 17.04], [4.263, 6.785, 16.83], [2.868, 2.628, 22.891], [1.505, 5.202, 16.27], [4.617, 2.953, 24.706], [4.617, 1.513, 23.182], [4.81, 2.49, 19.048], [8.118, 8.201, 24.708], [2.866, 5.353, 22.697], [2.867, 9.349, 24.281], [0.962, 1.061, 20.804], [4.583, 6.361, 21.03], [1.116, 6.764, 23.179], [6.368, 9.35, 24.282], [1.116, 1.514, 23.181], [2.867, 7.88, 22.889], [4.617, 0.144, 24.657], [3.698, 3.533, 20.324], [9.601, 1.148, 18.81], [6.521, 5.668, 20.61], [1.159, 6.812, 21.024], [8.116, 1.514, 23.182], [4.616, 6.765, 23.18], [1.378, 7.714, 19.03], [2.57, 6.851, 15.721], [7.793, 7.048, 15.431], [5.666, 10.304, 16.284], [4.722, 2.835, 13.323], [3.632, 1.111, 15.141], [0.605, 4.337, 13.714], [1.493, 0.242, 13.895], [0.849, 4.321, 20.204], [10.308, 6.378, 18.761], [9.574, 3.558, 17.82], [6.483, 1.474, 14.517], [7.669, 8.755, 12.406], [5.788, 9.445, 18.978], [7.564, 8.561, 17.243], [8.514, 3.151, 14.091], [10.253, 8.854, 13.017], [4.679, 9.573, 20.656], [6.653, 1.898, 18.521], [1.119, 0.3, 17.193], [5.592, 7.495, 12.365]]}, "run_times": ["melt and quench of 2 cells with the learned potential PET-MAD, 64 runs (164 atoms): 2,503 to 6,316 s each on 4 vCPUs (AMD EPYC, Intel Xeon).", "r²SCAN relaxation, 127 runs (164 atoms): 469 to 2,619 s each on 16 vCPUs (AMD EPYC, Intel Xeon).", "HSE06 single point, 4 runs (164 atoms): 750 to 1,124 s each on 16 vCPUs (AMD EPYC, Intel Xeon)."]}